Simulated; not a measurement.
{"formula": "BiGaWO6", "space_group": "P-31c", "property": "elastic stiffness", "method": {"name": "r²SCAN, from the stresses under strains of about 1% with the atoms relaxed, at 0 K", "program": "dft", "known_error": "In our tests of r²SCAN on semiconductors and insulators without moments, the bulk modulus was typically 6% from the measured one (167 crystals), and the shear modulus 4%, mostly too high (57)."}, "notes": ["The constants are the independent ones, in Voigt's notation, with x along a and y in the plane of a and b.", "The first three moduli are a polycrystal's, as Hill's means of Reuss's and Voigt's bounds, and they give the sound speeds and the Debye temperature. The hydrostatic bulk modulus is a single crystal's, in the limit of zero pressure. The minimum conductivity is Cahill's estimate of what vibrations alone would carry in the same solid fully disordered, at high temperature, and isn't the crystal's.", "An elastically stable crystal can still have unstable vibrations.", "The values leave out spin–orbit coupling.", "The remaining notes are on the crystal's structure and ground state.", "The gap in r²SCAN is typically 20 to 30% too narrow, by our tests.", "With spin–orbit coupling a gap in r²SCAN is usually too narrow, so it needn't be nearer the real one than the gap without."], "structure": {"cell": {"a": 5.157, "c": 9.907}, "sites": [["Bi", "2b", 0, 0, 0], ["Ga", "2c", "1/3", "2/3", 0.25], ["W", "2d", "2/3", "1/3", 0.25], ["O", "12i", 0.0078, 0.3763, 0.642]], "relaxed_in": "r²SCAN", "starting_structure": "a calculated one from the Alexandria database"}, "values": {"bulk_modulus_GPa": 151, "shear_modulus_GPa": 65.4, "young_modulus_GPa": 171, "poisson_ratio": 0.31, "elastically_stable": true, "elastic_constants_GPa": {"C11": 283, "C12": 134, "C13": 101, "C33": 174, "C44": 69.9, "C15": 26.2}, "density_g_per_cm3": 8.13, "hydrostatic_bulk_modulus_GPa": 144, "bulk_modulus_bounds_GPa": [144, 157], "shear_modulus_bounds_GPa": [61.1, 69.8], "universal_anisotropy_index": 0.8, "bulk_over_shear_modulus": 2.3, "young_moduli_along_x_y_z_GPa": [181, 181, 125], "linear_compressibilities_along_x_y_z_per_TPa": [1.4, 1.4, 4.13], "longitudinal_sound_speed_km_per_s": 5.41, "transverse_sound_speed_km_per_s": 2.84, "mean_sound_speed_km_per_s": 3.17, "debye_temperature_K": 405, "minimum_lattice_thermal_conductivity_W_per_m_K": 1.1}, "ground_state": {"method": "r²SCAN", "program": "dft", "energy_above_hull_meV_per_atom": 57, "magnetic_order": "none"}, "run_times": {"this_property": ["r²SCAN relaxation in a fixed cell for the elastic constants, 5 runs (18 atoms, 108 k-points): from 7 s (1 step) to 18 s (5 steps) on 16 vCPUs (AMD EPYC), summing to 79 s."]}}